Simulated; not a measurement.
{"formula": "ScFeGa5", "space_group": "P4/mmm", "property": "plasma frequency and Fermi velocity", "method": {"name": "r²SCAN", "program": "The DFT code and BoltzTraP2 26.3.1", "known_error": "In our tests on 28 metals, its plasma frequencies missed the measured ones by 13% in the median and were mostly too high, most of all in the magnets Fe and FeSn, at 1.7 and 2.6 times the measured."}, "notes": ["BoltzTraP2 interpolated the bands from 625 irreducible k-points. The sums over the Fermi surface are at 300 K, without spin–orbit coupling. The plasma frequency is Drude's, unscreened. All electrons are taken to have one mean free path λ, which isn't calculated. Correlations that make electrons heavier are left out.", "These are the figures of the magnetic order that is given, and can change much with that order.", "The remaining notes are on the crystal's structure and ground state.", "r²SCAN can give a metal moments that are too large, or that the real one lacks, and can choose the wrong order."], "structure": {"cell": {"a": 4.131, "c": 6.645}, "sites": [["Sc", "1a", 0, 0, 0], ["Fe", "1b", 0, 0, 0.5], ["Ga", "1c", 0.5, 0.5, 0], ["Ga", "4i", 0, 0.5, 0.302]], "relaxed_in": "r²SCAN", "starting_structure": "a calculated one from the Materials Project"}, "values": {"plasma_frequency_eV": 3.15, "rms_fermi_velocity_1e5_m_per_s": 4.92, "resistivity_times_mean_free_path_1e-16_ohm_m2": 25.7, "lowest_plasma_frequency_eV": 2.96, "highest_plasma_frequency_eV": 3.49, "resistivity_times_mean_free_path_along_best_axis_1e-16_ohm_m2": 20.1, "resistivity_times_mean_free_path_along_worst_axis_1e-16_ohm_m2": 30.0}, "ground_state": {"method": "r²SCAN", "program": "dft", "energy_above_hull_meV_per_atom": 0, "magnetic_order": "antiferromagnetic"}, "notes_on_the_results": {"notes": ["The plasma frequency is 2.96 eV in the ab plane and 3.49 along c, with a root mean square of 3.15. On their own k-mesh, these sums have 0.25 states per eV and atom at the Fermi level.", "The resistivity times λ is 30.0 × 10⁻¹⁶ Ω m² in the ab plane and 20.1 along c, with a harmonic mean of 25.7."]}, "run_times": {"this_property": ["r²SCAN single point with band energies, 7 runs (14 atoms, 392 k-points, spin-polarised): from 22 s (bands at 46 k-points) to 69 s (bands at 625 k-points) on 16 vCPUs (AMD EPYC), summing to 5.1 min.", "BoltzTraP2, band interpolation and Boltzmann transport, 4 runs (14 atoms, 12 bands): from 5 s (46 irreducible k-points) to 10 s (625 irreducible k-points) on 4 vCPUs (Intel Xeon), summing to 27 s.", "Together these used 84 vCPU-minutes."]}}